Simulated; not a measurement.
{"formula": "Cu2Cr3SbS8", "space_group": "R-3m", "property": "orbital make-up of the electronic states", "method": {"name": "r²SCAN, with Löwdin's projections of the states", "program": "our DFT code", "known_error": "In our tests on 61 crystals, our DFT code and VASP agreed within 0.05 eV on a centre and 1 point on a share nine times in ten, but another choice of orbitals often changes a share by 10 to 60% of itself, and typically moves a centre by 0.1 eV, or by 0.3 for an early metal's d and 0.7 for a metal's p."}, "notes": ["Our DFT code projects the states on free atoms' orbitals, made orthogonal by Löwdin's method, and our own script averages over energy, so counts and shares are approximate.", "A shell's centre is the mean energy of the middle 80% of its filled states, over all its element's atoms, and its marks are the means around their 10% and 90% points. Its count includes its share of the bonds, so a formally empty shell has one too.", "Energies are from the Fermi level, and states are counted down to −12 eV, or −17 for Cr 3d, Sb 5s, Sb 5p and S 3p. A shell may have gaps between its marks, so its centre is a mean and needn't be a level. Weight in a distant band can pull a mark far out, and the centre too.", "Densities of states are of both spins, and are converged to about 5%, except beside narrow peaks and in dips. Those at the Fermi level are averaged over about 0.1 eV, so beside a steep edge they take in its tail.", "The rest of the states lies in shells that aren't named, such as most elements' outer s, or in no orbital, as between the atoms. Most metals' empty p shells aren't projected on, so their neighbours' counts and shares take in part of that weight.", "These states are calculated without spin–orbit coupling, which would split Sb 5p.", "The remaining notes are on the crystal's structure and ground state.", "r²SCAN can give a metal moments that are too large, or that the real one lacks, and can choose the wrong order."], "caution": "The crystal's structure or ground state is in some doubt; see the notes after the results.", "structure": {"cell": {"a": 7.051, "c": 17.534}, "sites": [["Cu", "6c", 0, 0, 0.3702], ["Cr", "9d", 0.5, 0, 0.5], ["Sb", "3a", 0, 0, 0], ["S", "6c", 0, 0, 0.2406], ["S", "18h", 0.162, 0.838, 0.0898]], "relaxed_in": "r²SCAN", "starting_structure": "a calculated one from the Materials Project"}, "values": {"filled_shells": {"Cu 3d": {"electrons_per_atom": 9.7, "centre_eV": -1.96, "lower_mark_eV": -3.8, "upper_mark_eV": -0.8}, "Cr 3d": {"electrons_per_atom": 4.7, "centre_eV": -2.49, "lower_mark_eV": -5.7, "upper_mark_eV": -1.0}, "Sb 5s": {"electrons_per_atom": 1.5, "centre_eV": -10.48, "lower_mark_eV": -15.2, "upper_mark_eV": -4.1}, "Sb 5p": {"electrons_per_atom": 2.4, "centre_eV": null, "lower_mark_eV": null, "upper_mark_eV": -2.7}, "S 3p": {"electrons_per_atom": 4.7, "centre_eV": -3.61, "lower_mark_eV": -5.8, "upper_mark_eV": -1.1}}, "states_at_the_fermi_level_per_eV_per_atom": 0.025, "mean_states_per_eV_per_atom_in_ranges_from_the_fermi_level": {"−1.5 to 0 eV": 0.78, "−0.3 to 0 eV": 0.23, "0 to 0.3 eV": 0.028, "0 to 1.5 eV": 0.13}, "shares_at_the_fermi_level_percent": {"S 3p": 60, "Cu 3d": 30, "Cr 3d": 5, "Sb 5s": 1, "the rest": 3}, "states_at_the_fermi_level_per_eV_per_atom_of_its_element": {"Cu 3d": 0.054, "Cr 3d": 0.006, "Sb 5s": 0.004, "Sb 5p": 0.001, "S 3p": 0.027}}, "ground_state": {"method": "r²SCAN", "program": "our DFT code", "energy_above_hull_meV_per_atom": 0, "magnetic_order": "antiferromagnetic"}, "notes_on_the_results": {"notes": ["Part of Sb 5p lies far down, among the s bands, which pull its lower mark down to −13.9 eV, and can pull its centre too, which comes out at −7.09 eV, so neither is given as a value.", "Within 1.5 eV of the Fermi level the density of states, per eV and atom and averaged over about 0.1 eV, is highest (1.52) at −1.45 eV. It stays above half of that from −2.12 to −0.58 eV, which reaches beyond those 1.5 eV. Within 1.5 eV of the Fermi level it is lowest (0.021) at +0.10 eV.", "The remaining notes are on the crystal's structure and ground state.", "The ground state's bands, in r²SCAN, touch or overlap only slightly, and that functional can close a real gap."]}, "run_times": {"this_property": ["Our DFT code, r²SCAN single point with density of states (28 atoms, 6×6×6 k-mesh, 11×11×11 k-mesh for the density of states, spin-polarised): 2.3 min on 16 vCPUs (AMD EPYC)."]}}